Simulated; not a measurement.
{"formula": "Li2PbOsCl8", "space_group": "P-1", "property": "orbital make-up of the electronic states", "method": {"name": "r²SCAN+rVV10, with Löwdin's projections of the states", "program": "our DFT code", "known_error": "In our tests on 61 crystals, our DFT code and VASP agreed within 0.05 eV on a centre and 1 point on a share nine times in ten, but another choice of orbitals often changes a share by 10 to 60% of itself, and typically moves a centre by 0.1 eV, or by 0.3 for an early metal's d and 0.7 for a metal's p."}, "notes": ["Our DFT code projects the states on free atoms' orbitals, made orthogonal by Löwdin's method, and our own script averages over energy, so counts and shares are approximate.", "A shell's centre is the mean energy of the middle 80% of its filled states, over all its element's atoms, and its marks are the means around their 10% and 90% points. Its count includes its share of the bonds, so a formally empty shell has one too.", "Energies are from the valence-band top, and states are counted down to −12 eV, or −17 for Pb 6s, Pb 6p and Cl 3p. A shell may have gaps between its marks, so its centre is a mean and needn't be a level. Weight in a distant band can pull a mark far out, and the centre too.", "The shares of the highest filled and the lowest empty state are means over any states that are degenerate with them. Those within 0.3 eV can differ, since a flatter band nearby can outweigh that state.", "The rest of the states lies in shells that aren't named, such as most elements' outer s, or in no orbital, as between the atoms. Most metals' empty p shells aren't projected on, so their neighbours' counts and shares take in part of that weight.", "These states are calculated without spin–orbit coupling, which would split Os 5d and Pb 6p.", "The remaining notes are on the crystal's structure and ground state.", "Without a U, the gap in r²SCAN+rVV10 of a compound with moments on an open d shell can be several times too narrow.", "The magnetic orders were compared without spin–orbit coupling, which is strong on Os, and can change which is lowest.", "r²SCAN+rVV10 can choose the wrong magnetic order, or give one to a crystal that really has none."], "structure": {"cell": {"a": 6.13, "b": 6.35, "c": 8.103, "alpha": 67.67, "beta": 89.1, "gamma": 79.63}, "sites": [["Li", "2i", 0.4672, 0.3233, 0.1927], ["Pb", "1a", 0, 0, 0], ["Os", "1b", 0, 0, 0.5], ["Cl", "2i", 0.0778, 0.2693, 0.2188], ["Cl", "2i", 0.142, 0.2122, 0.6405], ["Cl", "2i", 0.3457, 0.7739, 0.5209], ["Cl", "2i", 0.4343, 0.7258, 0.0723]], "relaxed_in": "r²SCAN+rVV10", "starting_structure": "a calculated one from the Alexandria database"}, "values": {"filled_shells": {"Pb 6s": {"electrons_per_atom": 2.0, "centre_eV": -7.09, "lower_mark_eV": -8.4, "upper_mark_eV": -1.6}, "Pb 6p": {"electrons_per_atom": 1.2, "centre_eV": null, "lower_mark_eV": null, "upper_mark_eV": -2.3}, "Os 5d": {"electrons_per_atom": 6.1, "centre_eV": -3.58, "lower_mark_eV": -5.7, "upper_mark_eV": -0.4}, "Cl 3p": {"electrons_per_atom": 5.4, "centre_eV": -3.19, "lower_mark_eV": -5.4, "upper_mark_eV": -1.7}}, "shares_within_0.3_eV_of_the_valence_band_top_percent": {"Os 5d": 59, "Cl 3p": 35, "Pb 6s": 3, "Pb 6p": 1, "the rest": 2}, "shares_within_0.3_eV_of_the_conduction_band_bottom_percent": {"Os 5d": 68, "Cl 3p": 29, "Pb 6p": 1, "the rest": 2}, "shares_of_the_highest_filled_state_percent": {"Os 5d": 58, "Cl 3p": 37, "Pb 6s": 3, "the rest": 2}, "shares_of_the_lowest_empty_state_percent": {"Os 5d": 70, "Cl 3p": 26, "Pb 6p": 1, "the rest": 3}}, "ground_state": {"method": "r²SCAN+rVV10", "program": "our DFT code", "energy_above_hull_meV_per_atom": 56, "magnetic_order": "antiferromagnetic"}, "notes_on_the_results": {"notes": ["Part of Pb 6p lies far down, among the s bands, which pull its lower mark down to −15.4 eV, and can pull its centre too, which comes out at −5.39 eV, so neither is given as a value."]}, "run_times": {"this_property": ["Our DFT code, r²SCAN+rVV10 single point with density of states (24 atoms, 60 k-points, 400-point k-mesh for the density of states, spin-polarised): 75 s on 16 vCPUs (AMD EPYC)."]}}